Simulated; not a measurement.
{"formula": "ZnPtAsO6", "space_group": "P-31c", "property": "plasma frequency and Fermi velocity", "method": {"name": "r²SCAN", "program": "The DFT code and BoltzTraP2 26.3.1", "known_error": "In our tests on 28 metals, its plasma frequencies missed the measured ones by 13% in the median and were mostly too high, most of all in the magnets Fe and FeSn, at 1.7 and 2.6 times the measured."}, "notes": ["BoltzTraP2 interpolated the bands from 390 irreducible k-points. The sums over the Fermi surface are at 300 K, without spin–orbit coupling. The plasma frequency is Drude's, unscreened. All electrons are taken to have one mean free path λ, which isn't calculated. Correlations that make electrons heavier are left out.", "These are the figures of the magnetic order that is given, and can change much with that order.", "The remaining notes are on the crystal's structure and ground state.", "Without a U, r²SCAN can turn an insulating oxide or halide with moments into a metal.", "r²SCAN can give a metal moments that are too large, or that the real one lacks, and can choose the wrong order."], "caution": "The crystal's structure or ground state is in some doubt; see the notes after the results.", "structure": {"cell": {"a": 4.986, "c": 8.746}, "sites": [["Zn", "2b", 0, 0, 0], ["Pt", "2c", "1/3", "2/3", 0.25], ["As", "2d", "2/3", "1/3", 0.25], ["O", "12i", 0.0201, 0.3638, 0.634]], "relaxed_in": "r²SCAN", "starting_structure": "a calculated one from the Alexandria database"}, "values": {"plasma_frequency_eV": 1.39, "rms_fermi_velocity_1e5_m_per_s": 1.52, "resistivity_times_mean_free_path_1e-16_ohm_m2": 40.7, "lowest_plasma_frequency_eV": 1.23, "highest_plasma_frequency_eV": 1.66, "resistivity_times_mean_free_path_along_best_axis_1e-16_ohm_m2": 30.4, "resistivity_times_mean_free_path_along_worst_axis_1e-16_ohm_m2": 49.0, "spin_polarisation_of_current_percent": -99}, "ground_state": {"method": "r²SCAN", "program": "dft", "energy_above_hull_meV_per_atom": 66, "magnetic_order": "ferromagnetic"}, "notes_on_the_results": {"notes": ["The plasma frequency is 1.23 eV in the ab plane and 1.66 along c, with a root mean square of 1.39.", "The resistivity times λ is 49.0 × 10⁻¹⁶ Ω m² in the ab plane and 30.4 along c, with a harmonic mean of 40.7.", "The mean plasma frequency is 0.07 eV for the majority spin and 1.39 eV for the minority spin, which add in squares. In these sums the two spins have 0.01 and 0.33 states per eV and atom, with root-mean-square velocities of 0.64 and 1.53 × 10⁵ m/s. With one relaxation time, the current's spin polarisation is 99%, in favour of the minority spin.", "The remaining notes are on the crystal's structure and ground state.", "The Pt ions lie on a symmetry axis and, by a rough count from the net moment, may have their d level partly filled. Uniform strains that split it led to no clearly lower state, but no run started from a Jahn–Teller distortion that alternates from ion to ion. So r²SCAN could have missed a gap that needs such a distortion, or an order of the orbitals or charges.", "Spin–orbit coupling takes the ground state's density of states at the Fermi level from 0.36 to 0.49 per eV per atom."]}, "run_times": {"this_property": ["r²SCAN single point with band energies, 5 runs (18 atoms, 600 k-points, spin-polarised): from 25 s (bands at 72 k-points) to 52 s (bands at 390 k-points) on 16 vCPUs (AMD EPYC), summing to 3.0 min.", "BoltzTraP2, band interpolation and Boltzmann transport, 3 runs (18 atoms, 9 bands): from 4 s (72 irreducible k-points) to 5 s (390 irreducible k-points) on 4 vCPUs (AMD EPYC), summing to 14 s.", "Together these used 50 vCPU-minutes."]}}